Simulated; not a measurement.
{"formula": "CaPd2Zn2", "space_group": "I4/mmm", "property": "plasma frequency and Fermi velocity", "method": {"name": "r²SCAN", "program": "The DFT code and BoltzTraP2 26.3.1", "known_error": "In our tests on 28 metals, its plasma frequencies missed the measured ones by 13% in the median and were mostly too high, most of all in the magnets Fe and FeSn, at 1.7 and 2.6 times the measured."}, "notes": ["BoltzTraP2 interpolated the bands from 273 irreducible k-points. The sums over the Fermi surface are at 300 K, without spin–orbit coupling. The plasma frequency is Drude's, unscreened. All electrons are taken to have one mean free path λ, which isn't calculated. Correlations that make electrons heavier are left out."], "structure": {"cell": {"a": 4.146, "c": 21.527}, "sites": [["Ca", "4e", 0, 0, 0.13], ["Pd", "4d", 0, 0.5, 0.25], ["Pd", "4e", 0, 0, 0.4322], ["Zn", "4c", 0, 0.5, 0], ["Zn", "4e", 0, 0, 0.3167]], "relaxed_in": "r²SCAN", "starting_structure": "a calculated one from the Alexandria database"}, "values": {"plasma_frequency_eV": 4.64, "rms_fermi_velocity_1e5_m_per_s": 6.55, "resistivity_times_mean_free_path_1e-16_ohm_m2": 16.7, "lowest_plasma_frequency_eV": 3.63, "highest_plasma_frequency_eV": 5.07, "resistivity_times_mean_free_path_along_best_axis_1e-16_ohm_m2": 15.1, "resistivity_times_mean_free_path_along_worst_axis_1e-16_ohm_m2": 21.4}, "ground_state": {"method": "r²SCAN", "program": "dft", "energy_above_hull_meV_per_atom": 34, "magnetic_order": "none"}, "notes_on_the_results": {"notes": ["The plasma frequency is 5.07 eV in the ab plane and 3.63 along c, with a root mean square of 4.64. On their own k-mesh, these sums have 0.36 states per eV and atom at the Fermi level.", "The resistivity times λ is 15.1 × 10⁻¹⁶ Ω m² in the ab plane and 21.4 along c, with a harmonic mean of 16.7."]}, "run_times": {"this_property": ["r²SCAN single point with band energies (10 atoms, 256 k-points, bands at 60 k-points): 19 s on 4 vCPUs (AMD EPYC).", "r²SCAN single point with band energies, 4 runs (10 atoms, 256 k-points): from 11 s (bands at 119 k-points) to 21 s (bands at 320 k-points) on 16 vCPUs (AMD EPYC), summing to 67 s.", "BoltzTraP2, band interpolation and Boltzmann transport, 3 runs (10 atoms): from 6 s (7 bands, 273 irreducible k-points) to 9 s (8 bands, 119 irreducible k-points) on 4 vCPUs (AMD EPYC), summing to 22 s.", "Together these used 21 vCPU-minutes."]}}